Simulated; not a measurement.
{"formula": "SrCd2P2", "space_group": "P-3m1", "property": "lattice thermal conductivity", "of": {"temperature_K": 300}, "method": {"name": "the phonons' Boltzmann equation with three-phonon, four-phonon and isotope scattering, and wave-like tunnelling between branches, on forces from r²SCAN", "program": "The DFT code, phono3py 4.13 and FourPhonon 1.3, with our own scripts for the force constants", "known_error": "In our test of r²SCAN near 300 K on 44 crystals that are bonded in three dimensions, it lay typically 13% above single crystals' measured values and 50% above polycrystals', and one in ten was off by a factor of 2."}, "notes": ["The crystal is taken as perfectly ordered, and any mixing of its elements on one kind of site, as in a solid solution, would usually lower the conductivity, and greatly if their masses differ widely.", "The conductivity is a mean over directions, for the perfect lattice as it is at 0 K, whether or not that survives to this temperature.", "The force constants were fitted to the forces in 114 randomly displaced supercells, with Born charges found by perturbation theory with r²SCAN.", "The strongest bonds set the cubic forces' share, which says little of a loosely held atom.", "The carriers' medians are weighted by the heat that each mode carries, and that of the free path needn't be the product of the other two. These medians follow whichever modes still carry the heat, so more scattering can raise them.", "Branches are counted from the lowest at each wavevector.", "The phonons' mesh has 2,601 wavevectors, and a listed mode's share of the heat is that of all its equivalent wavevectors together. The modes nearest Γ also stand for the longer waves that the mesh misses, so their shares, and those of the lowest frequencies, depend on the mesh.", "Tunnelling between branches is in the conductivity, and is left out of the shares of the heat and of the medians.", "The grains' walls are taken to scatter every phonon. The values by axis within one grain have the bulk crystal's tunnelling.", "Wavevectors q are in the reciprocal axes of the conventional cell.", "The remaining notes are on the crystal's structure and ground state.", "The gap in r²SCAN is typically 20 to 30% too narrow, by our tests."], "values": {"conductivity_W_per_m_K": 4.1, "conductivity_by_axis_W_per_m_K": {"a": 4.5, "b": 4.5, "c": 3.5}, "isotopically_pure_conductivity_W_per_m_K": 4.2, "conductivity_in_100_nm_grains_W_per_m_K": 2.6, "conductivity_by_axis_within_one_100_nm_grain_W_per_m_K": {"a": 2.9, "b": 2.9, "c": 2.0}, "frequency_below_which_heat_is_carried_in_100_nm_grains_cm-1": {"50%": 62, "90%": 122}, "percent_of_heat_by_the_lowest_three_branches_in_100_nm_grains": 64, "lattice_thermal_diffusivity_mm2_per_s": 2.5, "isochoric_heat_capacity_MJ_per_m3_K": 1.63, "heat_carriers": {"median_free_path_nm": 49, "median_speed_km_per_s": 2.3, "median_lifetime_ps": 19, "percent_of_heat_capacity_that_carries_half_the_heat": 0.9}, "frequency_below_which_heat_is_carried_cm-1": {"50%": 48, "90%": 97}, "percent_of_heat_by_frequency_cm-1": {"0 to 20": 14, "20 to 40": 23, "40 to 60": 23, "60 to 80": 19, "80 to 100": 11, "100 to 120": 3, "120 to 140": 2, "over 140": 5}, "percent_of_heat_by_branch": {"1": 22, "2": 21, "3": 32, "4": 6, "5": 9, "6": 1, "7 to 15": 9}, "modes_that_carry_the_most_heat": [{"branch": 3, "at": "q = (1/17, 0, 0)", "equivalent_wavevectors": 6, "frequency_cm-1": 25, "speed_km_per_s": 4.7, "lifetime_ps": 72, "percent_of_heat": 5.5}, {"branch": 2, "at": "q = (1/17, 0, 0)", "equivalent_wavevectors": 6, "frequency_cm-1": 14, "speed_km_per_s": 2.7, "lifetime_ps": 160, "percent_of_heat": 4.1}, {"branch": 3, "at": "q = (0, 0, 1/9)", "equivalent_wavevectors": 2, "frequency_cm-1": 21, "speed_km_per_s": 4.1, "lifetime_ps": 120, "percent_of_heat": 2.5}, {"branch": 3, "at": "q = (0, 1/17, 1/9)", "equivalent_wavevectors": 6, "frequency_cm-1": 31, "speed_km_per_s": 4.3, "lifetime_ps": 39, "percent_of_heat": 2.2}, {"branch": 1, "at": "q = (1/17, 0, 0)", "equivalent_wavevectors": 6, "frequency_cm-1": 13, "speed_km_per_s": 2.6, "lifetime_ps": 92, "percent_of_heat": 2.1}, {"branch": 2, "at": "q = (1/17, 0, 1/9)", "equivalent_wavevectors": 6, "frequency_cm-1": 19, "speed_km_per_s": 2.5, "lifetime_ps": 100, "percent_of_heat": 2.0}, {"branch": 3, "at": "q = (1/17, 1/17, 1/9)", "equivalent_wavevectors": 12, "frequency_cm-1": 46, "speed_km_per_s": 4.2, "lifetime_ps": 22, "percent_of_heat": 1.9}, {"branch": 1, "at": "q = (1/17, 0, 1/9)", "equivalent_wavevectors": 6, "frequency_cm-1": 19, "speed_km_per_s": 2.5, "lifetime_ps": 90, "percent_of_heat": 1.7}], "heat_capacity_weighted_anharmonic_linewidth_percent_of_frequency": 1.8, "cubic_forces_at_classical_thermal_displacements_percent_of_harmonic": 22, "four_phonon_percent_of_heat_carrying_phonons_scattering": 13, "tunnelling_percent_of_conductivity": 2}, "structure": {"cell": {"a": 4.355, "c": 7.301}, "sites": [["Sr", "1a", 0, 0, 0], ["Cd", "2d", "1/3", "2/3", 0.3652], ["P", "2d", "1/3", "2/3", 0.7457]], "relaxed_in": "r²SCAN", "starting_structure": "a calculated one from the Materials Project"}, "ground_state": {"method": "r²SCAN", "program": "dft", "energy_above_hull_meV_per_atom": 0, "magnetic_order": "none"}, "notes_on_the_results": {"notes": ["The conductivity would be 18% higher without four-phonon scattering, and 1% lower in the relaxation-time approximation.", "Our own correction for the longest sound waves, which phono3py's mesh samples poorly, gives 11% of the conductivity.", "By the fitted force constants, the lowest optical mode at Γ is 74 cm⁻¹, moving the atoms mostly perpendicular to c, with 86% of its kinetic energy on Cd and 14% on P; and the lowest mode of the waves that double the cell, at A, is 47 cm⁻¹, moving the atoms mostly perpendicular to c, with 52% of its kinetic energy on Cd, 33% on Sr and 16% on P.", "A separate calculation of its harmonic spectrum, by frozen waves, found no imaginary mode at its own wavevectors."]}, "run_times": {"this_property": ["Drawing of randomly displaced supercells: 1 s on 4 vCPUs (Intel Xeon).", "r²SCAN single point, 112 runs: from 10 s (20 atoms, 2×2×2 k-mesh) to 35 s (30 atoms, 12 k-points) on 4 vCPUs (AMD EPYC), summing to 38 min.", "r²SCAN single point, 6 runs (30 atoms): from 13 s (16 k-points) to 22 s (3×3×3 k-mesh) on 16 vCPUs (AMD EPYC), summing to 1.8 min.", "r²SCAN DFPT permittivity and Born charges with their ground state (5 atoms, 240 k-points, 1,536-point k-mesh for the density and further k-points of its own for the field's response): 40 s on 16 vCPUs (AMD EPYC).", "phono3py and FourPhonon, phonon Boltzmann transport with three-phonon scattering and randomly sampled four-phonon processes, after a fit of force constants to given forces (5 atoms, 2,601 three-phonon q-points): 2.6 min on 16 vCPUs (Intel Xeon).", "Together these used 3.9 vCPU-hours."]}}